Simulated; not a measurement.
{"fragment": "CH3NCH2", "formula": "C2H5N", "face": "Ni₂Al₃(10-11)", "about": "Part of a network of reactions for the thermal atomic layer deposition of Ni2Al3 on itself. The slab was cut from the crystal at rev-vdW-DF2's lattice (a = 4.023, c = 4.895 Å), and is 8.5 Å thick, with its lowest 56% of atoms held and Al outermost. In rev-vdW-DF2 it had the lowest surface energy of 27 endings of 9 low-index faces that aren't polar, each in its smallest cell, at chemical potentials midway between those of the film's equilibria with its two neighbouring solids. In rev-vdW-DF2's tests of this slab with Cl, CO and an adatom, a finer k-mesh than the energies' moved an energy of adsorption by up to 0.01 eV (0.9%), a wider cell (where the site was the same) by 0.01 eV (0.9%), and more held layers by 0.04 eV (2.9%), where the percentages are of those energies' mean size.", "method": "Plane-wave PAW DFT. rev-vdW-DF2 made the structures and vibrations, from starts that learned potentials proposed, and r²SCAN+rVV10, optB88-vdW and RPBE are single points on those structures. optB88-vdW is close kin to rev-vdW-DF2, so their agreement shows little, and RPBE has no dispersion, so it binds large fragments too weakly. A star marks what is adsorbed. Each fragment is alone in its cell on a clean face, where a film that grows is crowded and rough. Energies are electronic, with no zero-point energy unless they say so. The slab is Al60Ni30, with its lowest 50 atoms held, in a cell of 1.21 nm² by 25 Å, with a dipole correction. Its k-mesh is 2×2 shifted for structures and 3×3 for energies, which are extrapolated from a Gaussian smearing of 0.2 eV. Each energy had a search for lower electronic states. rev-vdW-DF2's also tested for a magnet, and the other methods have spin only where it found one. Free molecules and solids were relaxed in rev-vdW-DF2 too, in cells and meshes of their own, and each method has one cutoff for them and the slab. Atoms count as bonded within 1.22 times the sum of their covalent radii plus 0.1 Å, and hollows of different stacking aren't told apart. Wavenumbers are with the slab held still, so by the reduced mass the stretch of a bond to one of its atoms is too low, by up to about half where that atom is much the lighter.", "search": "The learned potential PET-MAD relaxed 112 starts, which were made by docking it at random sites. It then tried 64 changes to the lowest. Another learned potential relaxed 144 more starts. DFT relaxed 4 of the proposed structures.", "known_errors": ["Against 9 binding energies of H, O and small molecules on Ru, Rh and Ir, derived from measurements, the mean absolute error was 0.33 eV (29% of the mean size) in rev-vdW-DF2, 0.49 (43%) in r²SCAN+rVV10, 0.33 (29%) in optB88-vdW and 0.29 (25%) in RPBE. In rev-vdW-DF2, all of them were too strong. RPBE's error is mostly that of NH₃ and two alkanes, which it binds too weakly or not at all. In rev-vdW-DF2, 7 differences between them of over 0.2 eV (0.61 on average) were 25% off, and 100% had the right sign. So rev-vdW-DF2 missed our pass mark (0.2 eV and 25%, with differences under 50% off and 85% right in sign). Trends between faces are barely tested. No measured case had a halogen, a precursor or a large ligand, or was on Mo or a compound.", "A random 75 early fragments were searched again, about three times as hard and from another seed. In rev-vdW-DF2 that found a state over 0.1 eV lower (3% of a mean formation energy) in 6 of them, by at most 0.8 eV. The larger ones among them had had about 50 to 65 starts on PET-MAD, where later ones have 112."], "adsorption_energy_eV": {"reaction": "CH3NCH2(g) → CH3NCH2*", "rev-vdW-DF2": -2.53, "r²SCAN+rVV10": -2.68, "optB88-vdW": -2.59, "RPBE": -1.76, "range": "0.92 eV, 38% of their mean size (0.15 eV without RPBE)", "signs": "agree"}, "formation_energy_eV": {"reaction": "2 CH4(g) + NH3(g) → CH3NCH2* + 3 H2(g)", "rev-vdW-DF2": 0.58, "r²SCAN+rVV10": 0.81, "optB88-vdW": 0.45, "RPBE": 1.56, "range": "1.11 eV, 131% of their mean size (0.36 eV without RPBE)", "signs": "agree"}, "desorption": {"about": "Whole, by detailed balance with an ideal gas, assuming that every collision sticks with no barrier, on 15 sites a nm². It may react sooner. The adsorbate's atoms vibrate harmonically on a rigid slab, with imaginary modes and those under 50 cm⁻¹ raised to that, which understates the entropy of what is loosely bound.", "°C": [200, 300, 400], "rev-vdW-DF2_zero_point_change_on_adsorbing_eV": 0.04, "free_energy_of_adsorption_at_10_Pa_eV": {"rev-vdW-DF2": [-1.16, -0.88, -0.61], "r²SCAN+rVV10": [-1.31, -1.03, -0.76], "optB88-vdW": [-1.23, -0.95, -0.67], "RPBE": [-0.39, -0.12, 0.16]}, "log10_rate_constant_per_s": {"rev-vdW-DF2": [-8.2, -3.7, -0.5], "r²SCAN+rVV10": [-9.8, -5.0, -1.6], "optB88-vdW": [-9.0, -4.3, -1.0], "RPBE": [-0.1, 3.0, 5.2], "range": [9.7, 8.0, 6.8], "range_without_RPBE": [1.6, 1.3, 1.1]}}, "in_rev-vdW-DF2": {"bonded": "C to 1 Al; N to 2 Al", "bonds_to_the_slab_Å": {"C1–Al(s)": [2.08], "N4–Al(s)": [1.98, 2.09]}, "own_bonds_Å": {"C1–H2": 1.11, "C1–H3": 1.11, "C1–N4": 1.5, "N4–C5": 1.47, "C5–H6": 1.1, "C5–H7": 1.1, "C5–H8": 1.1}, "bader_charge_e": -1.56, "bader_charges_e": {"C1": -0.35, "H2": -0.01, "H3": -0.02, "N4": -1.47, "C5": 0.31, "H6": -0.0, "H7": 0.0, "H8": -0.01}, "work_function_eV": {"clean": 3.87, "with_it": 3.69}, "largest_move_of_a_slab_atom_Å": 0.42, "wavenumbers_cm-1": "127 161 182 245 285 358 386 556 628 841 1035 1077 1092 1160 1176 1387 1403 1425 1447 2864 2891 2904 2952 2961", "poses_and_their_eV_above_it_on_the_structures_mesh": [["C to 1 Al; N to 2 Al", 0.0], ["C to 1 Al; N to 2 Al", 0.14], ["C to 1 Al; N to 2 Al", 0.22]], "structure_Å": "C1 0.00 0.00 1.96; H2 0.14 -0.88 2.62; H3 0.31 0.89 2.54; N4 -1.46 0.08 1.62; C5 -2.30 -0.03 2.82; H6 -2.11 -0.98 3.35; H7 -2.10 0.80 3.52; H8 -3.37 0.00 2.54; Al(s) 1.09 -0.25 0.21; Al(s) -1.66 -1.15 0.09; Al(s) -2.08 1.52 0.23"}, "run_times": ["a search for a fragment's poses with the learned potential PET-MAD (98 atoms): 441 s on 16 vCPUs (Intel Xeon).", "relaxations with a learned potential, and not DFT (98 atoms): 19 s on one shared H100.", "rev-vdW-DF2 relaxation of a slab, 5 runs (90 to 98 atoms): 31 to 129 s each on 16 vCPUs (AMD EPYC, Intel Xeon).", "rev-vdW-DF2 single point on a slab, with a search for lower electronic states, 3 runs (90 to 98 atoms): 43 to 650 s each on 16 vCPUs (Intel Xeon).", "r²SCAN+rVV10 single point on a slab, with a search for lower electronic states, 2 runs (90 to 98 atoms): 135 to 261 s each on 16 vCPUs (AMD EPYC, Intel Xeon).", "optB88-vdW single point on a slab, with a search for lower electronic states, 2 runs (90 to 98 atoms): 32 to 58 s each on 16 vCPUs (AMD EPYC).", "RPBE single point on a slab, with a search for lower electronic states, 2 runs (90 to 98 atoms): 42 to 69 s each on 16 vCPUs (AMD EPYC, Intel Xeon).", "rev-vdW-DF2 force constants of an adsorbate by finite differences in the DFT code, 2 runs (98 atoms): 348 to 726 s each on 16 vCPUs (AMD EPYC)."]}